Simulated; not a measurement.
{"formula": "La3Ge2Si4", "space_group": "C2/m", "property": "orbital make-up of the electronic states", "method": {"name": "r²SCAN, with Löwdin's projections of the states", "program": "our DFT code", "known_error": "In our tests on 61 crystals, our DFT code and VASP agreed within 0.05 eV on a centre and 1 point on a share nine times in ten, but another choice of orbitals often changes a share by 10 to 60% of itself, and typically moves a centre by 0.1 eV, or by 0.3 for an early metal's d and 0.7 for a metal's p."}, "notes": ["Our DFT code projects the states on free atoms' orbitals, made orthogonal by Löwdin's method, and our own script averages over energy, so counts and shares are approximate.", "A shell's centre is the mean energy of the middle 80% of its filled states, over all its element's atoms, and its marks are the means around their 10% and 90% points. Its count includes its share of the bonds, so a formally empty shell has one too.", "Energies are from the Fermi level, and states are counted down to −12 eV, or −17 for La 5d, Ge 4s, Ge 4p and Si 3p. A shell may have gaps between its marks, so its centre is a mean and needn't be a level. Weight in a distant band can pull a mark far out, and the centre too.", "Densities of states are of both spins, and are converged to about 5%, except beside narrow peaks and in dips. Those at the Fermi level are averaged over about 0.1 eV, so beside a steep edge they take in its tail.", "The rest of the states lies in shells that aren't named, such as most elements' outer s, or in no orbital, as between the atoms. Most metals' empty p shells aren't projected on, so their neighbours' counts and shares take in part of that weight.", "The d shell of La is wide enough to take in part of the neighbours' states, so its weight in the filled states and at the Fermi level can be too high.", "The f shell of La is empty in the free atom, so its count is mixed in from other states, and its weight in the filled states and at the Fermi level depends much on the projection."], "values": {"filled_shells": {"La 5d": {"electrons_per_atom": 2.2, "centre_eV": -2.55, "lower_mark_eV": -8.3, "upper_mark_eV": -0.5}, "La 4f": {"electrons_per_atom": 0.2, "centre_eV": -1.35, "lower_mark_eV": -5.4, "upper_mark_eV": -0.1}, "Ge 4s": {"electrons_per_atom": 1.3, "centre_eV": -9.01, "lower_mark_eV": -11.1, "upper_mark_eV": -2.4}, "Ge 4p": {"electrons_per_atom": 2.7, "centre_eV": -3.58, "lower_mark_eV": -7.7, "upper_mark_eV": -1.1}, "Si 3p": {"electrons_per_atom": 2.7, "centre_eV": -3.69, "lower_mark_eV": -8.3, "upper_mark_eV": -1.0}}, "states_at_the_fermi_level_per_eV_per_atom": 0.55, "mean_states_per_eV_per_atom_in_ranges_from_the_fermi_level": {"−1.5 to 0 eV": 0.44, "−0.3 to 0 eV": 0.56, "0 to 0.3 eV": 0.55, "0 to 1.5 eV": 0.56}, "shares_at_the_fermi_level_percent": {"La 5d": 33, "Si 3p": 25, "Ge 4p": 12, "La 4f": 11, "Ge 4s": 3, "the rest": 15}, "states_at_the_fermi_level_per_eV_per_atom_of_its_element": {"La 5d": 0.54, "La 4f": 0.18, "Ge 4s": 0.084, "Ge 4p": 0.3, "Si 3p": 0.31}}, "structure": {"cell": {"a": 11.69, "b": 4.048, "c": 8.749, "beta": 100.77}, "sites": [["La", "2a", 0, 0, 0], ["La", "4i", 0.3346, 0, 0.3315], ["Ge", "4i", 0.3812, 0, 0.7177], ["Si", "4i", 0.0453, 0, 0.3895], ["Si", "4i", 0.284, 0, 0.9544]], "relaxed_in": "r²SCAN", "starting_structure": "a calculated one from the Alexandria database"}, "ground_state": {"method": "r²SCAN", "program": "our DFT code", "energy_above_hull_meV_per_atom": 58, "magnetic_order": "none"}, "notes_on_the_results": {"notes": ["Within 1.5 eV of the Fermi level the density of states, per eV and atom and averaged over about 0.1 eV, is highest (0.74) at the upper end of that range. Within 1.5 eV of the Fermi level it is lowest (0.34) at −0.80 eV."]}, "run_times": {"this_property": ["Our DFT code, r²SCAN single point with density of states (9 atoms, 324 k-points, 2,312-point k-mesh for the density of states): 43 s on 16 vCPUs (AMD EPYC)."]}}